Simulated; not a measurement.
{"title": "A matched pair for the selective deposition of Al₂O₃: AlMe₃, with no inhibitor, on Cu(111) and on Si₃N₄", "precursor": "AlMe₃ [trimethylaluminium]", "series": ["Selective deposition: each precursor, with no inhibitor, on two surfaces. The first is bare Cu(111), and the second is amorphous Si₃N₄ with 4.3 NH₂ and 4.3 NH per nm²", "Selective deposition: AlMe₃ [trimethylaluminium], with no inhibitor, on two surfaces. The first is bare Cu(111), and the second is each member in turn"], "method": "Plane-wave PAW DFT, on periodic slabs. Learned potentials quenched any glass and proposed the poses and paths, and r²SCAN+rVV10 refined the lowest, so it gives the structures, bond lengths and charges. The other functionals' energies are single points on those structures, with hybrids only where the slab has a gap. A lower pose or path may exist, and only a few sorts of first reaction were searched.", "known_errors": "Such calculations failed our test of whether they predict a measured selectivity. A kinetic rule, which we fixed beforehand, turned their energies into a call of growth on one surface, on the other, or with no selectivity. It was right for 22 of 50 published cases (44%), where always saying “no selectivity” is right for 25. Of the 25 selective cases it got 6 and had 3 backwards, and it called 9 of the other 25 selective. Where all the functionals agreed it was right for 19 of 38. On 24 further cases it got 11, as does that same guess. This tests the slabs, the energies and that rule together, and says nothing of any one energy's accuracy. The simpler comparisons of rates that are given here weren't tested themselves, and neither they nor the methods' agreement should be read as a forecast of whether or where a film grows. Each surface is one small, ideal patch, which is taken to stay as it is. A rate is that of the most reactive site that was found, however scarce, so a face with few such sites can seem as reactive as one with many. Steps, grain boundaries, dirt, later reactions, the precursor's decomposition in the gas and the growth of nuclei are left out, so a ratio of first steps' rates isn't a film's selectivity. This method's transition states missed our check against measurements: r²SCAN+rVV10 put 18 of 19, mostly of small molecules on silicon and metals, lower against the gas than experiments do, and was off by 0.38 eV on average (76% of their mean size, or 3.7 decades in a rate at 250 °C), and rev-vdW-DF2 by 0.30 eV (59%). A second check judged r²SCAN+rVV10's mean errors by pass marks that we fixed beforehand. Its measurements are mostly of small molecules, and its desorptions mostly of weakly bound ones, near 200 K. The 55 free-energy barriers to desorption from metals were 22% off, mostly too high, which passes, but is no better than guessing one value for all (rev-vdW-DF2 was 30% off, mostly too low, and misses). Without Au and Ag r²SCAN+rVV10's error is 32%, which would miss. The 31 on bare oxides and graphite were 18% off, which passes (rev-vdW-DF2 was 29% off, and misses). The 20 prefactors of desorption were 1.5 decades off, mostly too high, which only just passes, but is no better than guessing one value for all. The 16 free-energy barriers to a first reaction on metals were 26% off, mostly too low, which misses (rev-vdW-DF2 was 26% off, mostly too low, and misses). The 14 free-energy barriers to a layer's decomposition on metals were 51% off, mostly too high, which misses, and is no better than guessing one value for all (rev-vdW-DF2 was 50% off, and misses). The worst was four times too high, in a perfect layer that left its fragments no free site, and 3 more layers gave no value. The 10 chances that a precursor reacts at a collision were 4.2 decades off, too high in 8, which misses, and is no better than guessing one value for all (rev-vdW-DF2 was 4.0 decades off, too high in 8, and misses). About half of those references are our estimates from the dose that saturates a face, whereas the calculation is for its best site. The 12 chances that H₂ or CH₄ reacts at a collision with a metal were 1.6 decades off, too high in 12, which passes (rev-vdW-DF2 was 1.0 decades off, too high in 10, and passes). The 43 full layers' densities were 27% off, which misses. On metals the outcome was right for 42 of 43 molecules that react on heating, and 18 of 27 that leave whole, which misses. Another 5 of its slowest cases hadn't ended. No rate was checked for a precursor of Mo, Ru or Hf, on a native oxide, or for any precursor on a layer. The Si₃N₄ slab isn't in its lowest form. The values here count from the slab as it was prepared, unless they say otherwise.", "definitions": "Energies are electronic ones, in eV, with no zero-point term. A binding energy, a top and a reaction energy count from the surface and the molecule apart, and are negative where they lie lower. A reaction's top is its highest saddle, or what stands in for one, and its products may lie higher still. Its barrier is that top above the whole molecule's bound state, as it's given. No barrier was searched between that state and the gas or a path's start, so the desorption barrier is taken as the binding's size. A reaction's values are those of the site where its path was followed, and its product may lie lower at another. A table of the fastest reaction's rates takes each method's own fastest at each temperature. A star marks what is bound to the surface, and ·H a molecule or ligand that has taken up a hydrogen.", "rates": {"about": "Rates are by transition-state theory, from each named method's energies on r²SCAN+rVV10's structures, with a value for each temperature. The spread is the range of the methods' logarithms. rev-vdW-DF2 and optB88-vdW are close kin, so their agreement shows little. Gases are ideal, with their translation, rigid rotation, symmetry number and spin. Calculated vibrations are r²SCAN+rVV10's harmonic ones, of the whole molecule and of the surface's light atoms that it engages. A small imaginary one counts as real, and any under 50 cm⁻¹ is raised to that. Every site is taken to cover 0.2 nm², to match the calculated one, to ignore its neighbours and to trap each molecule that strikes it while it's empty. Desorption follows from that by detailed balance. “At once” marks a constant over kT/h, about 10¹³ s⁻¹, where this theory fails and no spread is given. A reaction's rate is how fast an unreacted site is converted for good, if that were its only reaction. A product can fall back until its by-product leaves, or until a further step uses it up, which is assumed to take a second. Only the time that a site spends unreacted is counted, so a rate can exceed that step's. An H atom that splits off an arriving molecule on a metal is assumed not to return. The rate includes the wait for a molecule, so it can't exceed the collisions, and methods that all reach that limit may still differ on the barrier. Tunnelling, other conformers and a weakly bound molecule's free gliding are left out, so the spread isn't the whole error. These are single steps on an ideal face, and not rates of growth.", "celsius": [150, 250, 350], "pressures_Pa": {"precursor": 10}}, "surfaces": {"Cu(111)": {"is": "bare Cu(111)", "work_function_eV": {"r²SCAN+rVV10": 4.93}}, "Si₃N₄": {"is": "amorphous Si₃N₄ with 4.3 NH₂ and 4.3 NH per nm²", "note": "This is one patch of 1.2 nm² of one glass, whose sites differ from each other and from other patches'. Its top has tetrahedra that share an edge, which may be unusually reactive.", "slab's_band_edges_from_the_vacuum_eV": {"r²SCAN+rVV10": {"highest_filled": -4.53, "lowest_empty": -0.76}, "HSE06-D3(BJ)": {"highest_filled": -5.15, "lowest_empty": -0.75}}}}, "precursor_on_the_clean_surfaces": {"Cu(111)": {"cell": "0.88 nm², 64 atoms before the gas, 4×4 k-points and 510 eV", "whole_molecule": {"held_by": "3 bonds between its Al and the face's Cu and 1 bond between its C and the face's Cu", "shortest_distances_Å": {"its Al to the face's Cu": 2.52, "its C to the face's Cu": 2.2}, "its_most_stretched_bond": "Al–C, by 9%", "binding_energy_eV": {"r²SCAN+rVV10": -1.1, "rev-vdW-DF2": -0.74, "optB88-vdW": -0.77, "spread": "0.36 eV (33%)"}, "vibrations": "calculated", "desorption": {"log10_prefactor_per_second_at_250_C": 17.0, "log10_rate_constant_per_second": {"r²SCAN+rVV10": [4.9, 7.2, 8.8], "rev-vdW-DF2": [9.2, 10.7, 11.7], "optB88-vdW": [8.8, 10.4, 11.5], "spread": [4.3, 3.5, 2.9]}}}, "fastest_reaction_by_r²SCAN+rVV10_at_250_C": {"equation": "AlMe₃ → C₃H₈Al* + H*, by C–H scission", "doubts": ["Some of these results are doubtful; see the notes after them."], "sort": "scission of one of its C–H bonds", "lengths_at_its_top_Å": {"C–H, parting": 1.67}, "bader_charge_of_the_gas's_atoms_at_its_end_e": -0.49, "barrier_eV": {"r²SCAN+rVV10": 1.01, "rev-vdW-DF2": 1.07, "optB88-vdW": 1.19, "spread": "0.18 eV (18%)"}, "top_eV": {"r²SCAN+rVV10": -0.09, "rev-vdW-DF2": 0.33, "optB88-vdW": 0.42, "spread": "0.51 eV"}, "reaction_energy_eV": {"r²SCAN+rVV10": -0.92, "rev-vdW-DF2": -0.43, "optB88-vdW": -0.37, "spread": "0.55 eV (60%)"}, "vibrations": "calculated", "log10_prefactor_per_second_at_250_C": 12.5, "notes_on_the_results": {"doubts": ["By r²SCAN+rVV10 at 250 °C its H could return within a second, so its rate holds only if that H is carried off."]}}, "log10_rate_of_the_fastest_reaction_per_site_per_second": {"r²SCAN+rVV10": [1.7, 1.4, 1.2], "rev-vdW-DF2": [-3.1, -2.6, -2.2], "optB88-vdW": [-4.2, -3.5, -3.0], "spread": [5.9, 4.9, 4.2]}, "other_reactions": [{"equation": "AlMe₃ → AlMe₂* + Me*", "doubts": ["Some of these results are doubtful; see the notes after them."], "r²SCAN+rVV10": {"top_eV": -0.92, "reaction_energy_eV": -1.12}, "notes_on_the_results": {"doubts": ["At 250 °C its product mostly falls back.", "Another proposed path, which might be lower, came to nothing in DFT."]}}]}, "Si₃N₄": {"cell": "1.16 nm², 105 atoms before the gas, 1×1 k-points and 510 eV", "whole_molecule": {"held_by": "1 bond between its Al and the face's N", "shortest_distances_Å": {"its Al to the face's N": 2.04}, "bader_charge_of_the_bound_molecule_e": 0.01, "binding_energy_eV": {"r²SCAN+rVV10": -1.66, "rev-vdW-DF2": -1.47, "optB88-vdW": -1.63, "HSE06-D3(BJ)": -1.79, "ωB97M-V": -1.66, "spread": "0.32 eV (19%)"}, "vibrations": "calculated", "desorption": {"log10_prefactor_per_second_at_250_C": 18.9, "log10_rate_constant_per_second": {"r²SCAN+rVV10": [0.6, 4.1, 6.5], "rev-vdW-DF2": [2.9, 6.0, 8.0], "optB88-vdW": [1.0, 4.4, 6.7], "HSE06-D3(BJ)": [-1.0, 2.8, 5.4], "ωB97M-V": [0.6, 4.1, 6.5], "spread": [3.9, 3.2, 2.6]}}}, "fastest_reaction_by_r²SCAN+rVV10_at_250_C": {"equation": "N–H* + AlMe₃ → N–AlMe₂* + CH₄", "sort": "exchange of its Me with the face's N–H", "lengths_at_its_top_Å": {"N–H, parting": 1.32, "Al–C, parting": 2.18, "H–C, forming": 1.42, "Al–N, forming": 1.86}, "barrier_eV": {"r²SCAN+rVV10": 1.0, "rev-vdW-DF2": 0.96, "optB88-vdW": 1.01, "HSE06-D3(BJ)": 1.1, "ωB97M-V": 1.2, "spread": "0.24 eV (24%)"}, "top_eV": {"r²SCAN+rVV10": -0.65, "rev-vdW-DF2": -0.51, "optB88-vdW": -0.62, "HSE06-D3(BJ)": -0.69, "ωB97M-V": -0.46, "spread": "0.23 eV (35%)"}, "reaction_energy_with_the_by_product_in_the_gas_eV": {"r²SCAN+rVV10": -1.44, "rev-vdW-DF2": -1.34, "optB88-vdW": -1.48, "HSE06-D3(BJ)": -1.53, "ωB97M-V": -1.47, "spread": "0.19 eV (13%)"}, "the_same_with_the_product_settled_to_a_lower_form_which_the_rates_do_not_use_eV": {"r²SCAN+rVV10": -2.32, "rev-vdW-DF2": -2.15, "optB88-vdW": -2.26, "HSE06-D3(BJ)": -2.37, "ωB97M-V": -2.29, "spread": "0.22 eV (9%)"}, "desorption_barrier_of_the_by_product_eV": {"r²SCAN+rVV10": 0.19, "rev-vdW-DF2": 0.15, "optB88-vdW": 0.21, "HSE06-D3(BJ)": 0.21, "ωB97M-V": 0.2, "spread": "0.06 eV (32%)"}, "vibrations": "calculated", "log10_prefactor_per_second_at_250_C": 12.5}, "log10_rate_of_the_fastest_reaction_per_site_per_second": {"r²SCAN+rVV10": [1.9, 3.7, 3.2], "rev-vdW-DF2": [2.4, 2.8, 2.0], "optB88-vdW": [1.9, 3.5, 2.9], "HSE06-D3(BJ)": [0.7, 2.9, 3.4], "ωB97M-V": [-0.5, 1.9, 1.6], "spread": [2.9, 1.8, 1.8]}}}, "comparison": {"about": "These are calculated steps on ideal slabs, and no forecast of whether or where a film grows, even where the methods agree. A rule that we built on such steps called 22 of 50 published cases of selective deposition rightly (44%), where always saying “no selectivity” gets 25. What follows comes from the same states as the rates above. The precursor's uptake is how often an empty site gains it for at least a second. Where the bound molecule stays that long, every collision is assumed to count, less any that a calculated saddle before that state turns back. Otherwise it's the collisions times the chance of its likeliest reaction that leaves its central atom there. It has a range where a product can fall back or carry that atom off, or where the whole molecule, if it ignored its neighbours, would fill most sites but leaves within a second, as the further step that uses that state up takes a second or no time. Where r²SCAN+rVV10 has a by-product leave within that second, its calculated exit is the further step, and gives no range.", "log10_of_the_precursor's_uptake_on_Cu(111)_over_that_on_Si₃N₄": {"r²SCAN+rVV10": ["-2.6 to 0.0", "-2.6 to 0.4", "-2.0 to 1.2"], "rev-vdW-DF2": ["-7.0 to 0.6", "-5.4 to 1.5", "-4.3 to 1.9"], "optB88-vdW": ["-8.7 to 0.0", "-7.3 to 0.5", "-5.9 to 0.9"], "spread": [6.1, 4.7, 3.9]}, "at_250_C": "By r²SCAN+rVV10, on Cu(111) the precursor is taken up by reacting (AlMe₃ → C₃H₈Al* + H*, by C–H scission), at about 10^1 s⁻¹, or at about 10^4 s⁻¹ if the product of another path (AlMe₃ → AlMe₂* + Me*), which can fall back, is used up at once. On Cu(111) that holds only if the H that it loses doesn't return. On Si₃N₄ the precursor is taken up by reacting (N–H* + AlMe₃ → N–AlMe₂* + CH₄), at about 10^4 s⁻¹. Its calculated uptake is left undecided between the two by all 3 methods. It's over 1 s⁻¹ on both by r²SCAN+rVV10."}, "run_times": {"about": "Measured hours of all the calculations that this pair draws on, most of which other records share. A card is a GPU.", "programs": ["dft", "dft", "PET-MAD-S 1.6.0", "simple-dftd3 1.7"], "r²SCAN+rVV10": {"core_hours": 352.56}, "rev-vdW-DF2": {"core_hours": 27.09}, "optB88-vdW": {"core_hours": 20.89}, "HSE06-D3(BJ)": {"core_hours": 3.25, "card_hours": 0.01}, "ωB97M-V": {"core_hours": 0.43, "card_hours": 0.05}, "searches, and other runs": {"core_hours": 93.79, "card_hours": 0.04}}}